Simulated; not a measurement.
{"series": "Gases splitting across Si–O in porous organosilicate glass (SiCOH) with two methyl groups to three Si", "what_changes": "the gas", "about": "These values are gathered from the members' own records, and the series may have further members that aren't given here. A pair of members is compared in the methods that have both. The methods disagree on it if two put it in opposite orders, each by more than any stated margin, and it's otherwise too close to tell if one is within that margin. Signs are counted likewise. A percentage is null where the mean size is within the margin. Agreement between methods doesn't show that they're right.", "quantities": [{"quantity": "the lowest top over the free gas, in eV", "methods_and_checks": ["Plane-wave PAW DFT in VASP 6.6.1, at Γ, in periodic amorphous cells with no surface, which a learned potential quenched or annealed and DFT relaxed. The learned potential PET-MAD searched the bonds, and r²SCAN+rVV10 repeated a few. The other methods are single points at its structures. A molecule H–Y splits across a bond M–X, to give M–Y and X–H. It reacts, with no second one to help it, and energies have no zero-point term. A top is a path's highest saddle, and its barrier counts from the lowest minimum found before it, inside the film. A lowest value is among the few bonds that DFT repeated, and a typical one is a mean over about three near the potential's median. Energies over the free gas include the strain of making room in a cell of fixed volume, which a surface would spare, and which can outweigh the bonds' own energies in a dense film or for a large molecule. At a metal, Y usually ends among several cations, of which M is only one and needn't be the nearest, so a film's different bonds can give much the same products. In a silicate X may have no second Si, so that the reaction there cuts no bridge between two Si. These reactions missed our thin check against measurements: the lowest energies of reaction were about 1.1 eV (530%) too low, the measured ones lay between our lowest and typical ones, and one of three orders was wrong. In small molecules all four functionals put such tops about 0.2 eV (15%) under CCSD(T)'s, so their agreement doesn't bound the error. A typical value is also unsure by about 0.2 eV (11 to 27%), from the choice of bonds. In films with a metal, a harder search moved values by up to 0.4 eV (about half their size), and a large molecule's typical ones by far more."], "members": [{"member": "H₂", "r²SCAN+rVV10": 2.49, "r²SCAN": 2.57, "rev-vdW-DF2": 2.43, "PBE0-D3(BJ)": 2.45}, {"member": "NH₃", "r²SCAN+rVV10": 0.95, "r²SCAN": 1.09, "rev-vdW-DF2": 0.87, "PBE0-D3(BJ)": 0.99}, {"member": "H₂O", "r²SCAN+rVV10": 0.94, "r²SCAN": 1.11, "rev-vdW-DF2": 0.94, "PBE0-D3(BJ)": 1.05}, {"member": "CH₃OH", "r²SCAN+rVV10": 0.73, "r²SCAN": 1.02, "rev-vdW-DF2": 0.69, "PBE0-D3(BJ)": 0.84}, {"member": "HF", "r²SCAN+rVV10": 0.61, "r²SCAN": 0.74, "rev-vdW-DF2": 0.63, "PBE0-D3(BJ)": 0.8}, {"member": "H₂S", "r²SCAN+rVV10": 1.42, "r²SCAN": 1.68, "rev-vdW-DF2": 1.34, "PBE0-D3(BJ)": 1.4}, {"member": "HCl", "note": "The path's stretches weren't all joined by saddles' own descents, so it may have a further hump.", "r²SCAN+rVV10": 0.85, "r²SCAN": 1.05, "rev-vdW-DF2": 0.85, "PBE0-D3(BJ)": 0.85}, {"member": "HBr", "r²SCAN+rVV10": 0.74, "r²SCAN": 0.96, "rev-vdW-DF2": 0.71, "PBE0-D3(BJ)": 0.77}], "agreement": {"margin": 0.1, "all methods": {"on_each_member's_sign": {"agree": 8, "disagree": 0}, "on_each_pair's_order": {"agree": 17, "disagree": 0, "too_close_to_tell": 11}}, "r²SCAN against r²SCAN+rVV10": {"on_each_member's_sign": {"agree": 8, "disagree": 0}, "on_each_pair's_order": {"agree": 20, "disagree": 0, "too_close_to_tell": 8}, "mean_difference": 0.186, "mean_absolute_difference_as_percent_of_the_mean_size": 17.1, "mean_absolute_difference_in_changes_between_members_as_percent_of_their_mean_size": 13.8}, "rev-vdW-DF2 against r²SCAN+rVV10": {"on_each_member's_sign": {"agree": 8, "disagree": 0}, "on_each_pair's_order": {"agree": 22, "disagree": 0, "too_close_to_tell": 6}, "mean_difference": -0.0337, "mean_absolute_difference_as_percent_of_the_mean_size": 3.6, "mean_absolute_difference_in_changes_between_members_as_percent_of_their_mean_size": 7.4}, "PBE0-D3(BJ) against r²SCAN+rVV10": {"on_each_member's_sign": {"agree": 8, "disagree": 0}, "on_each_pair's_order": {"agree": 19, "disagree": 0, "too_close_to_tell": 9}, "mean_difference": 0.0525, "mean_absolute_difference_as_percent_of_the_mean_size": 6.2, "mean_absolute_difference_in_changes_between_members_as_percent_of_their_mean_size": 15.0}}}, {"quantity": "the barrier at the bond with the lowest top, in eV", "methods_and_checks": ["Plane-wave PAW DFT in VASP 6.6.1, at Γ, in periodic amorphous cells with no surface, which a learned potential quenched or annealed and DFT relaxed. The learned potential PET-MAD searched the bonds, and r²SCAN+rVV10 repeated a few. The other methods are single points at its structures. A molecule H–Y splits across a bond M–X, to give M–Y and X–H. It reacts, with no second one to help it, and energies have no zero-point term. A top is a path's highest saddle, and its barrier counts from the lowest minimum found before it, inside the film. A lowest value is among the few bonds that DFT repeated, and a typical one is a mean over about three near the potential's median. Energies over the free gas include the strain of making room in a cell of fixed volume, which a surface would spare, and which can outweigh the bonds' own energies in a dense film or for a large molecule. At a metal, Y usually ends among several cations, of which M is only one and needn't be the nearest, so a film's different bonds can give much the same products. In a silicate X may have no second Si, so that the reaction there cuts no bridge between two Si. These reactions missed our thin check against measurements: the lowest energies of reaction were about 1.1 eV (530%) too low, the measured ones lay between our lowest and typical ones, and one of three orders was wrong. In small molecules all four functionals put such tops about 0.2 eV (15%) under CCSD(T)'s, so their agreement doesn't bound the error. A typical value is also unsure by about 0.2 eV (11 to 27%), from the choice of bonds. In films with a metal, a harder search moved values by up to 0.4 eV (about half their size), and a large molecule's typical ones by far more."], "members": [{"member": "H₂", "r²SCAN+rVV10": 2.42, "r²SCAN": 2.44, "rev-vdW-DF2": 2.33, "PBE0-D3(BJ)": 2.4}, {"member": "NH₃", "r²SCAN+rVV10": 1.1, "r²SCAN": 1.07, "rev-vdW-DF2": 0.95, "PBE0-D3(BJ)": 1.07}, {"member": "H₂O", "r²SCAN+rVV10": 1.35, "r²SCAN": 1.41, "rev-vdW-DF2": 1.32, "PBE0-D3(BJ)": 1.43}, {"member": "CH₃OH", "r²SCAN+rVV10": 1.25, "r²SCAN": 1.29, "rev-vdW-DF2": 1.12, "PBE0-D3(BJ)": 1.31}, {"member": "HF", "r²SCAN+rVV10": 1.1, "r²SCAN": 1.12, "rev-vdW-DF2": 1.03, "PBE0-D3(BJ)": 1.19}, {"member": "H₂S", "r²SCAN+rVV10": 1.81, "r²SCAN": 1.86, "rev-vdW-DF2": 1.71, "PBE0-D3(BJ)": 1.81}, {"member": "HCl", "note": "The path's stretches weren't all joined by saddles' own descents, so it may have a further hump.", "r²SCAN+rVV10": 1.27, "r²SCAN": 1.31, "rev-vdW-DF2": 1.25, "PBE0-D3(BJ)": 1.27}, {"member": "HBr", "r²SCAN+rVV10": 1.08, "r²SCAN": 1.13, "rev-vdW-DF2": 0.99, "PBE0-D3(BJ)": 1.13}], "agreement": {"margin": 0.1, "all methods": {"on_each_member's_sign": {"agree": 8, "disagree": 0}, "on_each_pair's_order": {"agree": 20, "disagree": 0, "too_close_to_tell": 8}}, "r²SCAN against r²SCAN+rVV10": {"on_each_member's_sign": {"agree": 8, "disagree": 0}, "on_each_pair's_order": {"agree": 22, "disagree": 0, "too_close_to_tell": 6}, "mean_difference": 0.0312, "mean_absolute_difference_as_percent_of_the_mean_size": 2.7, "mean_absolute_difference_in_changes_between_members_as_percent_of_their_mean_size": 6.4}, "rev-vdW-DF2 against r²SCAN+rVV10": {"on_each_member's_sign": {"agree": 8, "disagree": 0}, "on_each_pair's_order": {"agree": 21, "disagree": 0, "too_close_to_tell": 7}, "mean_difference": -0.085, "mean_absolute_difference_as_percent_of_the_mean_size": 6.0, "mean_absolute_difference_in_changes_between_members_as_percent_of_their_mean_size": 10.9}, "PBE0-D3(BJ) against r²SCAN+rVV10": {"on_each_member's_sign": {"agree": 8, "disagree": 0}, "on_each_pair's_order": {"agree": 21, "disagree": 0, "too_close_to_tell": 7}, "mean_difference": 0.0287, "mean_absolute_difference_as_percent_of_the_mean_size": 2.9, "mean_absolute_difference_in_changes_between_members_as_percent_of_their_mean_size": 11.5}}}, {"quantity": "the lowest energy of reaction, in eV", "methods_and_checks": ["Plane-wave PAW DFT in VASP 6.6.1, at Γ, in periodic amorphous cells with no surface, which a learned potential quenched or annealed and DFT relaxed. The learned potential PET-MAD searched the bonds, and r²SCAN+rVV10 repeated a few. The other methods are single points at its structures. A molecule H–Y splits across a bond M–X, to give M–Y and X–H. It reacts, with no second one to help it, and energies have no zero-point term. A top is a path's highest saddle, and its barrier counts from the lowest minimum found before it, inside the film. A lowest value is among the few bonds that DFT repeated, and a typical one is a mean over about three near the potential's median. Energies over the free gas include the strain of making room in a cell of fixed volume, which a surface would spare, and which can outweigh the bonds' own energies in a dense film or for a large molecule. At a metal, Y usually ends among several cations, of which M is only one and needn't be the nearest, so a film's different bonds can give much the same products. In a silicate X may have no second Si, so that the reaction there cuts no bridge between two Si. These reactions missed our thin check against measurements: the lowest energies of reaction were about 1.1 eV (530%) too low, the measured ones lay between our lowest and typical ones, and one of three orders was wrong. In small molecules all four functionals put such tops about 0.2 eV (15%) under CCSD(T)'s, so their agreement doesn't bound the error. A typical value is also unsure by about 0.2 eV (11 to 27%), from the choice of bonds. In films with a metal, a harder search moved values by up to 0.4 eV (about half their size), and a large molecule's typical ones by far more."], "members": [{"member": "H₂", "r²SCAN+rVV10": 0.95, "r²SCAN": 0.94, "rev-vdW-DF2": 0.9, "PBE0-D3(BJ)": 0.87}, {"member": "NH₃", "r²SCAN+rVV10": 0.13, "r²SCAN": 0.21, "rev-vdW-DF2": 0.11, "PBE0-D3(BJ)": 0.12}, {"member": "H₂O", "r²SCAN+rVV10": -0.37, "r²SCAN": -0.33, "rev-vdW-DF2": -0.37, "PBE0-D3(BJ)": -0.33}, {"member": "CH₃OH", "r²SCAN+rVV10": -0.44, "r²SCAN": -0.25, "rev-vdW-DF2": -0.45, "PBE0-D3(BJ)": -0.45}, {"member": "HF", "r²SCAN+rVV10": -0.67, "r²SCAN": -0.6, "rev-vdW-DF2": -0.63, "PBE0-D3(BJ)": -0.64}, {"member": "H₂S", "r²SCAN+rVV10": 0.17, "r²SCAN": 0.36, "rev-vdW-DF2": 0.11, "PBE0-D3(BJ)": 0.08}, {"member": "HCl", "r²SCAN+rVV10": -0.22, "r²SCAN": -0.07, "rev-vdW-DF2": -0.23, "PBE0-D3(BJ)": -0.25}, {"member": "HBr", "r²SCAN+rVV10": -0.18, "r²SCAN": -0.01, "rev-vdW-DF2": -0.21, "PBE0-D3(BJ)": -0.26}], "agreement": {"margin": 0.1, "all methods": {"on_each_member's_sign": {"agree": 5, "disagree": 0, "too_close_to_tell": 3}, "on_each_pair's_order": {"agree": 23, "disagree": 0, "too_close_to_tell": 5}}, "r²SCAN against r²SCAN+rVV10": {"on_each_member's_sign": {"agree": 6, "disagree": 0, "too_close_to_tell": 2}, "on_each_pair's_order": {"agree": 25, "disagree": 0, "too_close_to_tell": 3}, "mean_difference": 0.11, "mean_absolute_difference_as_percent_of_the_mean_size": 28.8, "mean_absolute_difference_in_changes_between_members_as_percent_of_their_mean_size": 15.8}, "rev-vdW-DF2 against r²SCAN+rVV10": {"on_each_member's_sign": {"agree": 8, "disagree": 0}, "on_each_pair's_order": {"agree": 25, "disagree": 0, "too_close_to_tell": 3}, "mean_difference": -0.0175, "mean_absolute_difference_as_percent_of_the_mean_size": 7.0, "mean_absolute_difference_in_changes_between_members_as_percent_of_their_mean_size": 6.4}, "PBE0-D3(BJ) against r²SCAN+rVV10": {"on_each_member's_sign": {"agree": 7, "disagree": 0, "too_close_to_tell": 1}, "on_each_pair's_order": {"agree": 23, "disagree": 0, "too_close_to_tell": 5}, "mean_difference": -0.0287, "mean_absolute_difference_as_percent_of_the_mean_size": 11.8, "mean_absolute_difference_in_changes_between_members_as_percent_of_their_mean_size": 10.6}}}, {"quantity": "a typical top over the free gas, in eV", "methods_and_checks": ["Plane-wave PAW DFT in VASP 6.6.1, at Γ, in periodic amorphous cells with no surface, which a learned potential quenched or annealed and DFT relaxed. The learned potential PET-MAD searched the bonds, and r²SCAN+rVV10 repeated a few. The other methods are single points at its structures. A molecule H–Y splits across a bond M–X, to give M–Y and X–H. It reacts, with no second one to help it, and energies have no zero-point term. A top is a path's highest saddle, and its barrier counts from the lowest minimum found before it, inside the film. A lowest value is among the few bonds that DFT repeated, and a typical one is a mean over about three near the potential's median. Energies over the free gas include the strain of making room in a cell of fixed volume, which a surface would spare, and which can outweigh the bonds' own energies in a dense film or for a large molecule. At a metal, Y usually ends among several cations, of which M is only one and needn't be the nearest, so a film's different bonds can give much the same products. In a silicate X may have no second Si, so that the reaction there cuts no bridge between two Si. These reactions missed our thin check against measurements: the lowest energies of reaction were about 1.1 eV (530%) too low, the measured ones lay between our lowest and typical ones, and one of three orders was wrong. In small molecules all four functionals put such tops about 0.2 eV (15%) under CCSD(T)'s, so their agreement doesn't bound the error. A typical value is also unsure by about 0.2 eV (11 to 27%), from the choice of bonds. In films with a metal, a harder search moved values by up to 0.4 eV (about half their size), and a large molecule's typical ones by far more."], "members": [{"member": "H₂", "note": "It's over 3 bonds.", "r²SCAN+rVV10": 2.71, "r²SCAN": 2.8, "rev-vdW-DF2": 2.63, "PBE0-D3(BJ)": 2.68}, {"member": "NH₃", "note": "It's over 3 bonds.", "r²SCAN+rVV10": 1.55, "r²SCAN": 1.76, "rev-vdW-DF2": 1.49, "PBE0-D3(BJ)": 1.62}, {"member": "H₂O", "note": "It's over 3 bonds.", "r²SCAN+rVV10": 1.33, "r²SCAN": 1.51, "rev-vdW-DF2": 1.33, "PBE0-D3(BJ)": 1.46}, {"member": "CH₃OH", "note": "It's over 3 bonds.", "r²SCAN+rVV10": 1.32, "r²SCAN": 1.6, "rev-vdW-DF2": 1.31, "PBE0-D3(BJ)": 1.41}, {"member": "HF", "note": "It's over 3 bonds.", "r²SCAN+rVV10": 0.89, "r²SCAN": 1.02, "rev-vdW-DF2": 0.9, "PBE0-D3(BJ)": 1.04}, {"member": "H₂S", "note": "It's over 3 bonds.", "r²SCAN+rVV10": 1.85, "r²SCAN": 2.06, "rev-vdW-DF2": 1.76, "PBE0-D3(BJ)": 1.83}, {"member": "HCl", "note": "It's over 3 bonds.", "r²SCAN+rVV10": 1.2, "r²SCAN": 1.4, "rev-vdW-DF2": 1.16, "PBE0-D3(BJ)": 1.24}, {"member": "HBr", "note": "It's over 3 bonds.", "r²SCAN+rVV10": 1.18, "r²SCAN": 1.4, "rev-vdW-DF2": 1.12, "PBE0-D3(BJ)": 1.16}], "agreement": {"margin": 0.1, "all methods": {"on_each_member's_sign": {"agree": 8, "disagree": 0}, "on_each_pair's_order": {"agree": 26, "disagree": 0, "too_close_to_tell": 2}}, "r²SCAN against r²SCAN+rVV10": {"on_each_member's_sign": {"agree": 8, "disagree": 0}, "on_each_pair's_order": {"agree": 26, "disagree": 0, "too_close_to_tell": 2}, "mean_difference": 0.19, "mean_absolute_difference_as_percent_of_the_mean_size": 12.6, "mean_absolute_difference_in_changes_between_members_as_percent_of_their_mean_size": 11.0}, "rev-vdW-DF2 against r²SCAN+rVV10": {"on_each_member's_sign": {"agree": 8, "disagree": 0}, "on_each_pair's_order": {"agree": 26, "disagree": 0, "too_close_to_tell": 2}, "mean_difference": -0.0413, "mean_absolute_difference_as_percent_of_the_mean_size": 2.9, "mean_absolute_difference_in_changes_between_members_as_percent_of_their_mean_size": 7.4}, "PBE0-D3(BJ) against r²SCAN+rVV10": {"on_each_member's_sign": {"agree": 8, "disagree": 0}, "on_each_pair's_order": {"agree": 26, "disagree": 0, "too_close_to_tell": 2}, "mean_difference": 0.0513, "mean_absolute_difference_as_percent_of_the_mean_size": 4.6, "mean_absolute_difference_in_changes_between_members_as_percent_of_their_mean_size": 13.8}}}, {"quantity": "a typical barrier, in eV", "methods_and_checks": ["Plane-wave PAW DFT in VASP 6.6.1, at Γ, in periodic amorphous cells with no surface, which a learned potential quenched or annealed and DFT relaxed. The learned potential PET-MAD searched the bonds, and r²SCAN+rVV10 repeated a few. The other methods are single points at its structures. A molecule H–Y splits across a bond M–X, to give M–Y and X–H. It reacts, with no second one to help it, and energies have no zero-point term. A top is a path's highest saddle, and its barrier counts from the lowest minimum found before it, inside the film. A lowest value is among the few bonds that DFT repeated, and a typical one is a mean over about three near the potential's median. Energies over the free gas include the strain of making room in a cell of fixed volume, which a surface would spare, and which can outweigh the bonds' own energies in a dense film or for a large molecule. At a metal, Y usually ends among several cations, of which M is only one and needn't be the nearest, so a film's different bonds can give much the same products. In a silicate X may have no second Si, so that the reaction there cuts no bridge between two Si. These reactions missed our thin check against measurements: the lowest energies of reaction were about 1.1 eV (530%) too low, the measured ones lay between our lowest and typical ones, and one of three orders was wrong. In small molecules all four functionals put such tops about 0.2 eV (15%) under CCSD(T)'s, so their agreement doesn't bound the error. A typical value is also unsure by about 0.2 eV (11 to 27%), from the choice of bonds. In films with a metal, a harder search moved values by up to 0.4 eV (about half their size), and a large molecule's typical ones by far more."], "members": [{"member": "H₂", "note": "It's over 3 bonds.", "r²SCAN+rVV10": 2.78, "r²SCAN": 2.82, "rev-vdW-DF2": 2.72, "PBE0-D3(BJ)": 2.78}, {"member": "NH₃", "note": "It's over 3 bonds.", "r²SCAN+rVV10": 1.73, "r²SCAN": 1.77, "rev-vdW-DF2": 1.59, "PBE0-D3(BJ)": 1.76}, {"member": "H₂O", "note": "It's over 3 bonds.", "r²SCAN+rVV10": 1.71, "r²SCAN": 1.76, "rev-vdW-DF2": 1.65, "PBE0-D3(BJ)": 1.79}, {"member": "CH₃OH", "note": "It's over 3 bonds.", "r²SCAN+rVV10": 1.77, "r²SCAN": 1.82, "rev-vdW-DF2": 1.72, "PBE0-D3(BJ)": 1.83}, {"member": "HF", "note": "It's over 3 bonds.", "r²SCAN+rVV10": 1.35, "r²SCAN": 1.39, "rev-vdW-DF2": 1.32, "PBE0-D3(BJ)": 1.45}, {"member": "H₂S", "note": "It's over 3 bonds.", "r²SCAN+rVV10": 2.2, "r²SCAN": 2.24, "rev-vdW-DF2": 2.11, "PBE0-D3(BJ)": 2.21}, {"member": "HCl", "note": "It's over 3 bonds.", "r²SCAN+rVV10": 1.61, "r²SCAN": 1.65, "rev-vdW-DF2": 1.56, "PBE0-D3(BJ)": 1.65}, {"member": "HBr", "note": "It's over 3 bonds.", "r²SCAN+rVV10": 1.53, "r²SCAN": 1.58, "rev-vdW-DF2": 1.47, "PBE0-D3(BJ)": 1.54}], "agreement": {"margin": 0.1, "all methods": {"on_each_member's_sign": {"agree": 8, "disagree": 0}, "on_each_pair's_order": {"agree": 21, "disagree": 0, "too_close_to_tell": 7}}, "r²SCAN against r²SCAN+rVV10": {"on_each_member's_sign": {"agree": 8, "disagree": 0}, "on_each_pair's_order": {"agree": 23, "disagree": 0, "too_close_to_tell": 5}, "mean_difference": 0.0437, "mean_absolute_difference_as_percent_of_the_mean_size": 2.4, "mean_absolute_difference_in_changes_between_members_as_percent_of_their_mean_size": 1.1}, "rev-vdW-DF2 against r²SCAN+rVV10": {"on_each_member's_sign": {"agree": 8, "disagree": 0}, "on_each_pair's_order": {"agree": 22, "disagree": 0, "too_close_to_tell": 6}, "mean_difference": -0.0675, "mean_absolute_difference_as_percent_of_the_mean_size": 3.7, "mean_absolute_difference_in_changes_between_members_as_percent_of_their_mean_size": 7.2}, "PBE0-D3(BJ) against r²SCAN+rVV10": {"on_each_member's_sign": {"agree": 8, "disagree": 0}, "on_each_pair's_order": {"agree": 22, "disagree": 0, "too_close_to_tell": 6}, "mean_difference": 0.0412, "mean_absolute_difference_as_percent_of_the_mean_size": 2.2, "mean_absolute_difference_in_changes_between_members_as_percent_of_their_mean_size": 8.7}}}, {"quantity": "a typical energy of reaction, in eV", "methods_and_checks": ["Plane-wave PAW DFT in VASP 6.6.1, at Γ, in periodic amorphous cells with no surface, which a learned potential quenched or annealed and DFT relaxed. The learned potential PET-MAD searched the bonds, and r²SCAN+rVV10 repeated a few. The other methods are single points at its structures. A molecule H–Y splits across a bond M–X, to give M–Y and X–H. It reacts, with no second one to help it, and energies have no zero-point term. A top is a path's highest saddle, and its barrier counts from the lowest minimum found before it, inside the film. A lowest value is among the few bonds that DFT repeated, and a typical one is a mean over about three near the potential's median. Energies over the free gas include the strain of making room in a cell of fixed volume, which a surface would spare, and which can outweigh the bonds' own energies in a dense film or for a large molecule. At a metal, Y usually ends among several cations, of which M is only one and needn't be the nearest, so a film's different bonds can give much the same products. In a silicate X may have no second Si, so that the reaction there cuts no bridge between two Si. These reactions missed our thin check against measurements: the lowest energies of reaction were about 1.1 eV (530%) too low, the measured ones lay between our lowest and typical ones, and one of three orders was wrong. In small molecules all four functionals put such tops about 0.2 eV (15%) under CCSD(T)'s, so their agreement doesn't bound the error. A typical value is also unsure by about 0.2 eV (11 to 27%), from the choice of bonds. In films with a metal, a harder search moved values by up to 0.4 eV (about half their size), and a large molecule's typical ones by far more."], "members": [{"member": "H₂", "note": "It's over 3 bonds.", "r²SCAN+rVV10": 1.26, "r²SCAN": 1.31, "rev-vdW-DF2": 1.22, "PBE0-D3(BJ)": 1.17}, {"member": "NH₃", "note": "It's over 3 bonds.", "r²SCAN+rVV10": 0.51, "r²SCAN": 0.74, "rev-vdW-DF2": 0.54, "PBE0-D3(BJ)": 0.54}, {"member": "H₂O", "note": "It's over 3 bonds.", "r²SCAN+rVV10": -0.01, "r²SCAN": 0.12, "rev-vdW-DF2": 0.05, "PBE0-D3(BJ)": 0.07}, {"member": "CH₃OH", "note": "It's over 3 bonds.", "r²SCAN+rVV10": 0.08, "r²SCAN": 0.31, "rev-vdW-DF2": 0.16, "PBE0-D3(BJ)": 0.15}, {"member": "HF", "note": "It's over 3 bonds.", "r²SCAN+rVV10": -0.31, "r²SCAN": -0.2, "rev-vdW-DF2": -0.2, "PBE0-D3(BJ)": -0.18}, {"member": "H₂S", "note": "It's over 3 bonds.", "r²SCAN+rVV10": 0.82, "r²SCAN": 1.07, "rev-vdW-DF2": 0.8, "PBE0-D3(BJ)": 0.78}, {"member": "HCl", "note": "It's over 3 bonds.", "r²SCAN+rVV10": 0.42, "r²SCAN": 0.65, "rev-vdW-DF2": 0.47, "PBE0-D3(BJ)": 0.45}, {"member": "HBr", "note": "It's over 3 bonds.", "r²SCAN+rVV10": 0.29, "r²SCAN": 0.51, "rev-vdW-DF2": 0.32, "PBE0-D3(BJ)": 0.27}], "agreement": {"margin": 0.1, "all methods": {"on_each_member's_sign": {"agree": 6, "disagree": 0, "too_close_to_tell": 2}, "on_each_pair's_order": {"agree": 26, "disagree": 0, "too_close_to_tell": 2}}, "r²SCAN against r²SCAN+rVV10": {"on_each_member's_sign": {"agree": 6, "disagree": 0, "too_close_to_tell": 2}, "on_each_pair's_order": {"agree": 26, "disagree": 0, "too_close_to_tell": 2}, "mean_difference": 0.181, "mean_absolute_difference_as_percent_of_the_mean_size": 39.2, "mean_absolute_difference_in_changes_between_members_as_percent_of_their_mean_size": 13.9}, "rev-vdW-DF2 against r²SCAN+rVV10": {"on_each_member's_sign": {"agree": 6, "disagree": 0, "too_close_to_tell": 2}, "on_each_pair's_order": {"agree": 26, "disagree": 0, "too_close_to_tell": 2}, "mean_difference": 0.0375, "mean_absolute_difference_as_percent_of_the_mean_size": 11.4, "mean_absolute_difference_in_changes_between_members_as_percent_of_their_mean_size": 10.0}, "PBE0-D3(BJ) against r²SCAN+rVV10": {"on_each_member's_sign": {"agree": 6, "disagree": 0, "too_close_to_tell": 2}, "on_each_pair's_order": {"agree": 26, "disagree": 0, "too_close_to_tell": 2}, "mean_difference": 0.0238, "mean_absolute_difference_as_percent_of_the_mean_size": 13.2, "mean_absolute_difference_in_changes_between_members_as_percent_of_their_mean_size": 14.6}}}]}